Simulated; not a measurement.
{"formula": "Y3CoSi3", "space_group": "C2/m", "property": "surface energy and work function", "of": {"face": "(2 0 -1)", "termination": "Y, with Y at 0.22 Å and YSi at 0.33 Å beneath it as cut"}, "method": {"name": "r²SCAN on a slab", "program": "dft", "known_error": "In our r²SCAN tests on four faces of Fe and Ni, work functions were 0.25 to 1.0 eV too low, and Fe's mean surface energy matched measurement; other magnets' are untested."}, "notes": ["The slab was started in the crystal's magnetic order, and no other was tried at the face.", "The surface stress is rough: in our test on one face of a metal, it went from 0.8 to 1.9 N/m with the mesh and the thickness.", "The moments are sizes, for each element's outermost atoms, however deep those lie. Each is within a sphere whose radius is about 0.4 of its atom's shortest bond, so a change in that bond at the face changes the value by that alone.", "The cut breaks 20.8 Y–Y (3.46 to 3.71 Å), 15.1 Y–Si (2.99 to 3.15 Å) and 3.8 Y–Co (3.11 Å) bonds per nm², for the two new faces together.", "The slab is bare and stoichiometric. A learned potential (PET-OMat) chose its cut and starting positions, from which r²SCAN relaxed it. A reconstruction may have been missed, and no other thickness was tried.", "The remaining notes are on the crystal's structure and ground state.", "r²SCAN puts the magnetic metals Cr, Fe and Co too low in energy beside many of their compounds, so one that has been made can seem unstable, most of all where that element is among its competing phases.", "r²SCAN can give a metal moments that are too large, or that the real one lacks, and can choose the wrong order."], "values": {"surface_energy_J_per_m2": 1.04, "work_function_eV": 2.51, "tensile_surface_stress_averaged_over_directions_N_per_m": 1.1, "outer_atoms_move_out_from_slab_middle_A": {"Y": -0.16}, "moment_within_spheres_of_topmost_atoms_μB": {"Co": 1.18}, "their_moment_within_spheres_in_the_crystal_μB": {"Co": 1.09}}, "structure": {"cell": {"a": 10.465, "b": 4.187, "c": 13.505, "beta": 110.97}, "sites": [["Y", "4i", 0.028, 0, 0.3814], ["Y", "4i", 0.1023, 0, 0.9206], ["Y", "4i", 0.2478, 0, 0.2273], ["Co", "4i", 0.2526, 0, 0.5872], ["Si", "4i", 0.3558, 0, 0.4556], ["Si", "4i", 0.3893, 0, 0.9235], ["Si", "4i", 0.4448, 0, 0.7587]], "relaxed_in": "r²SCAN", "starting_structure": "a calculated one from the Open Quantum Materials Database", "slab": {"atoms": 56, "thickness_A": 10.5, "surface_cell": {"a": 4.19, "b": 25.23, "gamma": 90.0}}}, "ground_state": {"method": "r²SCAN", "program": "dft", "energy_above_hull_meV_per_atom": 11, "magnetic_order": "antiferromagnetic"}, "run_times": {"this_property": ["The learned potential PET-OMat, first guess at the structure, which DFT may not use (28 atoms): 11 s on 4 vCPUs (AMD EPYC).", "The learned potential PET-OMat, screening and relaxations of candidate slabs, 4 runs: from 36 s (at most 96 atoms, 1 face) to 3.7 min (at most 96 atoms, 13 faces) on 16 vCPUs, summing to 6.8 min.", "r²SCAN relaxation in a fixed cell, 5 runs (spin-polarised, cell with vacuum, 6 steps): from 2.2 min (28 atoms, 36 k-points) to 15 min (84 atoms, 12 k-points) on 16 vCPUs, summing to 27 min.", "r²SCAN single point, 7 runs (spin-polarised): from 2.2 min (28 atoms, 78 k-points, cell with vacuum) to 29 min (84 atoms, 24 k-points, cell with vacuum) on 16 vCPUs (Intel Xeon), summing to 55 min.", "Together these used 24 vCPU-hours.", "These runs were for 4 cuts of its faces together."]}}